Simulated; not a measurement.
{"formula": "Ba4Ge3S9Cl2", "space_group": "P6_3", "property": "relaxed structure and ground state", "method": {"name": "r²SCAN0", "program": "dft", "in_general": "The crystal is relaxed with density functional theory in a plane-wave PAW code, using r²SCAN0, a hybrid of r²SCAN with a quarter of exact exchange, with spin. DFT starts from a learned potential's guess (PET-MAD or PET-OMat) where that lies near the starting structure, and from the starting structure too where the guess goes far. A few collinear magnetic orders are tried wherever a moment survives, and the relaxation keeps the starting symmetry unless such an order lowers it. All this is at 0 K, for perfectly ordered crystals, without zero-point energy, spin–orbit coupling, a Hubbard U or long-range dispersion forces. Here r²SCAN relaxes each crystal first and searches its magnetic orders. r²SCAN0 then relaxes it again on a coarser k-mesh, and its energy is corrected to the usual mesh by the change that r²SCAN shows between the two. In HSE06, where we tested it, that leaves an error of about 2 meV per atom in an insulator, and up to 20 in a metal. Where both functionals give a crystal no moments and a gap of over 0.15 eV, and r²SCAN shows that the coarser mesh displaces its structure, that is corrected in the same way.", "caveats": ["r²SCAN0 is meant for wide gaps. In our tests, those that it put under 5 eV were 0.8 eV too wide on average."]}, "structure": {"cell": {"a": 9.874, "c": 12.141}, "sites": [["Ba", "2b", "1/3", "2/3", 0], ["Ba", "6c", 0.0779, 0.3295, 0.682], ["Ge", "6c", 0.1164, 0.4496, 0.3485], ["S", "6c", 0.0671, 0.7439, 0.9373], ["S", "6c", 0.0852, 0.4247, 0.1723], ["S", "6c", 0.1191, 0.6664, 0.4098], ["Cl", "2a", 0, 0, 0.2124], ["Cl", "2b", "1/3", "2/3", 0.7402]], "relaxed_in": "r²SCAN0", "starting_structure": "a measured one from the Crystallography Open Database", "before_relaxation": {"space_group": "P6_3", "cell": {"a": 9.82, "c": 12.054}, "sites": [["Ba", "2b", "1/3", "2/3", 0], ["Ba", "6c", 0.0785, 0.329, 0.6831], ["Ge", "6c", 0.1159, 0.4481, 0.3511], ["S", "6c", 0.0699, 0.7499, 0.9385], ["S", "6c", 0.0866, 0.4256, 0.173], ["S", "6c", 0.1166, 0.6652, 0.4149], ["Cl", "2a", 0, 0, 0.2071], ["Cl", "2b", "1/3", "2/3", 0.7396]]}}, "values": {"volume_Å3_per_atom": 28.48, "density_g_per_cm3": 3.65, "formation_energy_eV_per_atom": -1.68, "band_gap_eV": 4.88, "least_direct_gap_eV": 4.94, "magnetic_order": "none"}, "measured": ["Measured at an unlisted temperature: a = 9.820 Å and c = 12.054 Å (Liu et al., Dalton Transactions, 2017; COD 7041862). The relaxed volume is 1.8% larger. In the measured cell, the relaxed fractional coordinates put every atom within 0.09 Å of its measured place."], "notes_on_the_results": {"notes": ["Relaxed Ba₄Ge₃S₉Cl₂: space group P6_3, 36 atoms in the primitive cell, 28.48 Å³ per atom, 3.65 g/cm³", "Neighbours: Ba1 has 1 Cl at 3.15 Å and 6 S (3 at 3.17 and 3 at 3.20 Å). Ba2 has 2 Cl at 2.97 and 3.09 Å and 7 S at 3.22 to 3.96 Å [1 more S at 4.56 Å]. Ge has 4 S at 2.15 to 2.26 Å [GeS₄ tetrahedron, angles 103 to 114°]. S1 has 1 Ge at 2.15 Å and 3 Ba (1 at 3.17, 1 at 3.22 and 1 at 3.58 Å). S2 has 1 Ge at 2.16 Å and 4 Ba at 3.20 to 3.59 Å. S3 has 2 Ge at 2.25 and 2.26 Å (111° apart) and 2 Ba at 3.39 and 3.96 Å. Cl1 has 3 Ba at 2.97 Å. Cl2 has 4 Ba (3 at 3.09 and 1 at 3.15 Å). The shortest Ge–Ge distance is 3.71 Å.", "Formation energy: −1.680 eV per atom, from bcc Ba (space group Im-3m), Ge (space group Fd-3m), orthorhombic S₈ (space group Fddd) and Cl₂ molecules.", "Magnetism: no moments.", "r²SCAN had relaxed the crystal to 28.63 Å³ per atom.", "Band gap (r²SCAN0): 4.88 eV, indirect, from M to Γ. The least direct gap is 4.94 eV, at Γ. On this structure r²SCAN's gap is 3.21 eV, and its least direct gap is 3.27 eV. r²SCAN0 is meant for wide gaps. In our tests, those that it put under 5 eV were 0.8 eV too wide on average."]}, "run_times": {"this_calculation": ["The learned potential PET-MAD, first guess at the structure, which DFT may not use (36 atoms): 14 s on 4 vCPUs (AMD EPYC).", "r²SCAN single point, 3 runs (36 atoms): from 11 s to 19 s (both of those: 48 k-points) on 16 vCPUs (AMD EPYC), summing to 48 s.", "r²SCAN single point (36 atoms, 2×2×2 k-mesh): 12 s on 4 vCPUs (AMD EPYC).", "r²SCAN relaxation (36 atoms, 18 k-points, 7 steps): 22 s on 16 vCPUs (AMD EPYC).", "r²SCAN0 relaxation (36 atoms, 2×2×2 k-mesh, 6 steps): 69 s on 32 vCPUs (AMD EPYC).", "r²SCAN single point with band energies, 2 runs (36 atoms, 18 k-points): 49 s (bands at 36 k-points) and 51 s (bands at 25 k-points) on 16 vCPUs.", "r²SCAN0 single point (36 atoms, 2×2×2 k-mesh): 19 s on 32 vCPUs (AMD EPYC).", "Together these used 94 vCPU-minutes."]}}